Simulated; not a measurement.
{"formula": "Ti6Mn5Co", "space_group": "Immm", "property": "plasma frequency and Fermi velocity", "method": {"name": "r²SCAN", "program": "The DFT code and BoltzTraP2 26.3.1", "known_error": "In our tests on 28 metals, its plasma frequencies missed the measured ones by 13% in the median and were mostly too high, most of all in the magnets Fe and FeSn, at 1.7 and 2.6 times the measured."}, "notes": ["BoltzTraP2 interpolated the bands from 560 irreducible k-points. The sums over the Fermi surface are at 300 K, without spin–orbit coupling. The plasma frequency is Drude's, unscreened. All electrons are taken to have one mean free path λ, which isn't calculated. Correlations that make electrons heavier are left out.", "These are the figures of the magnetic order that is given, and can change much with that order.", "The remaining notes are on the crystal's structure and ground state.", "r²SCAN puts the magnetic metals Cr, Fe and Co too low in energy beside many of their compounds, so one that has been made can seem unstable, most of all where that element is among its competing phases.", "r²SCAN can give a metal moments that are too large, or that the real one lacks, and can choose the wrong order."], "values": {"plasma_frequency_eV": 4.04, "rms_fermi_velocity_1e5_m_per_s": 3.49, "resistivity_times_mean_free_path_1e-16_ohm_m2": 11.5, "lowest_plasma_frequency_eV": 3.89, "highest_plasma_frequency_eV": 4.29, "resistivity_times_mean_free_path_along_best_axis_1e-16_ohm_m2": 10.0, "resistivity_times_mean_free_path_along_worst_axis_1e-16_ohm_m2": 13.2, "spin_polarisation_of_current_percent": -28}, "structure": {"cell": {"a": 4.238, "b": 6.037, "c": 12.64}, "sites": [["Ti", "4g", 0, 0.2545, 0], ["Ti", "8l", 0, 0.2477, 0.3322], ["Mn", "2b", 0, 0.5, 0.5], ["Mn", "4i", 0, 0, 0.1632], ["Mn", "4j", 0.5, 0, 0.3315], ["Co", "2c", 0.5, 0.5, 0]], "relaxed_in": "r²SCAN", "starting_structure": "a calculated one from the Alexandria database"}, "ground_state": {"method": "r²SCAN", "program": "dft", "energy_above_hull_meV_per_atom": 13, "magnetic_order": "ferrimagnetic"}, "notes_on_the_results": {"notes": ["The plasma frequency is 4.29 eV along b, 3.92 along a and 3.89 along c, with a root mean square of 4.04.", "The resistivity times λ is 10.0 × 10⁻¹⁶ Ω m² along b, 11.8 along a and 13.2 along c, with a harmonic mean of 11.5.", "The mean plasma frequency is 2.42 eV for the majority spin and 3.23 eV for the minority spin, which add in squares. In these sums the two spins have 0.12 and 0.57 states per eV and atom, with root-mean-square velocities of 4.94 and 3.08 × 10⁵ m/s. With one relaxation time, the current's spin polarisation is 28%, in favour of the minority spin."]}, "run_times": {"this_property": ["r²SCAN single point with band energies, 6 runs (12 atoms, 540 k-points, spin-polarised): from 27 s (bands at 93 k-points) to 49 s (bands at 280 k-points) on 16 vCPUs (AMD EPYC), summing to 4.0 min.", "BoltzTraP2, band interpolation and Boltzmann transport, 3 runs (12 atoms, 17 bands): from 4 s (93 irreducible k-points) to 9 s (560 irreducible k-points) on 4 vCPUs (AMD EPYC), summing to 18 s.", "Together these used 65 vCPU-minutes."]}}